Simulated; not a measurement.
{"formula": "Zr3VIn2C2", "space_group": "P3m1", "property": "magnetic moments under pressure", "method": {"name": "r²SCAN, from cells of slightly less and more volume with the shape and atoms relaxed, at 0 K", "program": "dft", "known_error": "In our tests of r²SCAN on three strongly magnetic metals, the net moment's fall with pressure was within 12% of the measured one in two of them, but three times too small in YFe₂, and in 29 crystals whose d ln m/d ln V was 1 or more, another meta-GGA found no magnetic order in half, and typically differed by a factor of two in the rest."}, "notes": ["The remaining notes are on the crystal's structure and ground state.", "r²SCAN can give a metal moments that are too large, or that the real one lacks, and can choose the wrong order."], "caution": "The crystal's structure or ground state is in some doubt; see the notes after the results.", "values": {"log_moment_slope_with_log_volume": 3.69, "hydrostatic_bulk_modulus_GPa": 122}, "structure": {"cell": {"a": 3.303, "c": 14.6}, "sites": [["Zr", "1a", 0, 0, 0], ["Zr", "1a", 0, 0, 0.3486], ["Zr", "1b", "1/3", "2/3", 0.5206], ["V", "1b", "1/3", "2/3", 0.85], ["In", "1a", 0, 0, 0.6939], ["In", "1b", "1/3", "2/3", 0.1746], ["C", "1c", "2/3", "1/3", 0.434], ["C", "1c", "2/3", "1/3", 0.9147]], "relaxed_in": "r²SCAN", "starting_structure": "a calculated one from the Open Quantum Materials Database"}, "ground_state": {"method": "r²SCAN", "program": "dft", "energy_above_hull_meV_per_atom": 56, "magnetic_order": "antiferromagnetic"}, "notes_on_the_results": {"notes": ["With 2% less and more volume (steps of 0.02 in ln V), and the shape and atoms relaxed, in the same magnetic order, the pressure changes by +2.56 and −2.33 GPa, which is a bulk modulus of 122 GPa. Each 1% of volume changes a by 0.32% and c by 0.36%.", "The integral of the spin density's size, which is 0.19 μB per atom, changes by −7.49% when squeezed and by +7.25% when stretched, so d ln m/d ln V is 3.69.", "The remaining notes are on the crystal's structure and ground state.", "In its magnetic order, a distortion strains the crystal by up to 0.2% and shifts atoms by up to 0.01 Å, which is averaged out in the structure that is given."]}, "run_times": {"this_property": ["r²SCAN relaxation in a fixed cell, 7 runs (16 atoms, 405 k-points, spin-polarised): from 1.7 min (3 steps) to 2.9 min (5 steps) on 16 vCPUs (Intel Xeon), summing to 16 min."]}}